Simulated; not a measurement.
{"material": "amorphous Sb₅₉Te₃₀S₁₁", "family": "selector and phase-change alloys", "design": {"base": "Sb", "second": "S", "second_percent": 11, "third": "Te", "third_percent": 30, "fourth": null, "fourth_percent": 0}, "nominal_atomic_percent": {"S": 11.0, "Sb": 59.0, "Te": 30.0}, "method": "One cell of this glass, which learned potentials quenched from the melt and DFT then relaxed. One cell's values scatter about the glass's. The melts were cooled under a load, which was chosen to bring six trial glasses near their measured densities. So fast a quench leaves more disorder than a real glass has, and the composition may really crystallise or unmix. VASP then calculated the cells in r²SCAN+rVV10 at one k-point, without spin. A cell counts as relaxed if no force is over 0.15 eV/Å. A learned potential proposes how the ions follow a strain or a field, and directions in which it slides are pinned. That can leave one cell's modulus a fifth too high. The moduli are Voigt's averages, an upper bound. Neighbours are counted within 0.4 Å of the sum of their covalent radii but not across four-membered rings, and their means are over the atoms. The mean bond length averages each kind of bond's median. The formation energy is from the elements' crystals and molecules, whose runs had their own cutoff and k-meshes, with no correction. The electrons' responses are plain r²SCAN's. The spectrum is of independent electrons on a finer mesh, with the empty bands raised by HSE06's shift. Tauc's line is fitted where α is 100,000 to 400,000 per cm. The index is at 1550 nm, from that spectrum alone. The index leaves out the defects' absorption, below the Tauc gap or under 0.25 eV in r²SCAN. A nearly gapless cell's index can be a fifth from the others'.", "check_against_measurements": {"summary": "Against measurements on chalcogenide films and glasses, this method's mean error, and its root-mean-square error in a change, were: density 3% low and 4% (32 cases, and 1 with no value); Young's modulus 14% low and 20% (32 cases); index 7% high and 11% (18 cases); dielectric constant κ 4% high and 24% (8 cases, and 2 with no value); Tauc gap 22% low and 29% (27 cases). Over amorphous materials of all sorts, they were 1% high and 2% for 50 bond lengths, and 1% high and 13% for 53 coordination numbers. Between like materials the Tauc gap did no better than predicting no change. There were too few cases to judge dielectric constant κ. No formation energy or thermal conductivity was compared.", "properties": {"density": {"bar": "met", "least_change_taken_as_resolved": "10%"}, "Young's modulus": {"bar": "missed, with an error in a change of 20%, against a bar of 13% and 44% for predicting no change", "least_change_taken_as_resolved": "22%"}, "refractive index": {"bar": "missed, with an error in a change of 11%, against a bar of 3.5% and 22% for predicting no change", "least_change_taken_as_resolved": "13%"}, "mean bond length": {"bar": "missed, with an error in a change of 2.7% among films, against a bar of 2% and 22% for predicting no change", "least_change_taken_as_resolved": "4%"}, "mean coordination number": {"bar": "missed, with an error in a change of 13% (15% among films), against a bar of 10% and 69% for predicting no change", "least_change_taken_as_resolved": "17%"}}, "failed": {"Tauc gap, between like materials": "an error in a change of 29%, against a bar of 9% and 24% for predicting no change"}}, "atoms_in_the_cell": {"S": 11, "Sb": 58, "Te": 30}, "density_g_per_cm3": 5.808, "youngs_modulus_gpa": 25.795, "mean_coordination": 2.828, "mean_bond_length_angstrom": 2.853, "formation_energy_ev_per_atom": 0.009, "refractive_index": 5.394, "tauc_gap_ev": 0.306, "bulk_modulus_gpa": 22.397, "shear_modulus_gpa": 9.86, "hse06_gap_between_levels_at_gamma_ev": 0.323, "failures": ["It gave no response to a field. Its gap in r²SCAN is under 0.25 eV, which is too narrow for a finite field."], "structure_from_the_learned_potential": {"cubic_cell_side_angstrom": 14.624, "positions_angstrom": {"S": [[3.133, 0.051, 13.099], [6.703, 11.324, 10.093], [3.029, 5.525, 12.988], [1.405, 2.773, 11.453], [3.192, 1.2, 8.868], [12.74, 5.345, 9.738], [4.726, 7.104, 4.289], [10.609, 0.101, 0.949], [0.616, 11.502, 12.444], [11.575, 9.998, 12.699], [8.622, 8.332, 11.004]], "Sb": [[8.137, 12.577, 8.299], [12.132, 7.977, 11.271], [10.738, 9.085, 3.754], [13.834, 13.615, 12.613], [4.846, 3.165, 8.62], [8.428, 1.546, 10.304], [12.749, 0.281, 3.811], [0.925, 6.293, 2.688], [5.095, 11.425, 13.433], [7.074, 8.911, 9.173], [0.114, 10.545, 3.356], [9.375, 9.996, 7.73], [4.19, 10.483, 3.583], [13.462, 12.744, 1.996], [3.582, 6.539, 6.478], [4.18, 13.914, 7.565], [1.777, 8.576, 10.077], [3.828, 5.543, 2.63], [3.105, 3.012, 13.268], [9.507, 11.059, 1.696], [1.138, 2.498, 7.524], [7.175, 0.344, 14.273], [6.757, 4.218, 2.093], [4.34, 7.417, 0.444], [10.706, 13.016, 4.545], [0.572, 0.25, 5.505], [10.993, 5.244, 2.728], [6.706, 12.456, 1.007], [5.324, 14.032, 12.143], [9.301, 5.106, 12.04], [4.975, 5.933, 11.509], [13.945, 10.034, 14.148], [0.332, 0.043, 0.522], [13.782, 4.534, 12.536], [9.926, 13.593, 10.309], [2.47, 12.294, 14.455], [14.096, 3.874, 3.396], [1.995, 12.266, 4.757], [1.271, 0.302, 11.011], [11.182, 12.574, 14.538], [12.476, 11.989, 10.229], [4.15, 13.003, 2.214], [5.882, 11.643, 5.637], [12.537, 1.719, 0.835], [9.44, 3.043, 1.696], [13.872, 6.462, 7.67], [4.911, 0.581, 4.03], [4.252, 11.901, 9.76], [1.268, 10.511, 6.902], [7.482, 8.959, 13.151], [10.288, 4.753, 5.513], [13.132, 13.476, 7.809], [7.621, 5.862, 5.528], [6.719, 3.172, 4.837], [10.023, 8.765, 0.015], [9.528, 2.387, 12.829], [6.675, 6.264, 13.831], [10.253, 5.524, 9.299]], "Te": [[12.331, 1.968, 12.512], [4.096, 8.791, 11.652], [8.751, 12.713, 12.704], [3.646, 3.756, 5.816], [8.818, 7.09, 2.345], [5.63, 2.888, 11.647], [6.948, 5.696, 8.257], [12.416, 10.989, 5.516], [1.792, 5.872, 9.222], [10.398, 14.353, 7.034], [1.867, 9.693, 1.121], [11.235, 7.361, 6.209], [13.528, 3.913, 6.229], [12.838, 8.211, 2.025], [7.338, 13.723, 4.321], [5.224, 1.881, 1.397], [9.348, 1.903, 4.266], [13.703, 1.317, 9.22], [3.882, 9.682, 7.736], [1.58, 1.732, 3.322], [7.851, 9.617, 5.367], [11.455, 5.802, 13.765], [1.363, 12.647, 8.738], [1.116, 7.501, 5.296], [6.527, 1.139, 7.537], [13.003, 9.407, 8.947], [0.115, 7.722, 12.519], [10.069, 2.853, 8.417], [0.505, 3.935, 0.349], [6.182, 9.144, 1.815]]}}, "structure_relaxed_by_dft": {"cubic_cell_side_angstrom": 14.758, "positions_angstrom": {"S": [[3.16, 0.089, 13.283], [6.678, 11.364, 10.283], [2.976, 5.546, 13.109], [1.329, 2.742, 11.636], [3.358, 1.128, 8.928], [12.926, 5.549, 9.909], [4.687, 7.114, 4.247], [10.593, 0.073, 0.935], [0.955, 11.76, 12.407], [11.518, 9.931, 12.918], [8.658, 8.431, 11.113]], "Sb": [[8.176, 12.524, 8.551], [12.184, 7.992, 11.339], [10.935, 9.375, 3.569], [14.087, 13.631, 12.699], [4.923, 3.095, 8.663], [8.509, 1.471, 10.42], [12.79, 0.258, 3.886], [0.966, 6.295, 2.75], [4.951, 11.433, 13.684], [7.02, 8.792, 9.281], [0.177, 10.698, 3.314], [9.374, 9.945, 7.928], [4.228, 10.738, 3.513], [13.526, 12.891, 2.068], [3.615, 6.526, 6.44], [4.411, 14.068, 7.529], [2.021, 8.535, 9.884], [3.883, 5.509, 2.589], [3.068, 3.033, 13.428], [9.519, 11.086, 1.64], [1.287, 2.582, 7.633], [7.193, 0.227, 14.417], [6.975, 4.48, 2.102], [4.347, 7.471, 0.465], [10.788, 13.122, 4.696], [0.563, 0.295, 5.587], [11.134, 5.449, 2.928], [6.533, 12.55, 1.101], [5.292, 14.027, 12.348], [9.259, 5.088, 12.021], [4.893, 5.901, 11.595], [13.923, 9.954, 14.278], [0.319, 14.757, 0.603], [13.85, 4.524, 12.734], [9.951, 13.635, 10.544], [2.321, 12.411, 14.451], [14.249, 3.926, 3.489], [1.992, 12.432, 4.766], [1.297, 0.309, 11.133], [11.227, 12.672, 14.695], [12.561, 12.053, 10.438], [3.999, 13.294, 2.205], [6.059, 11.854, 5.515], [12.568, 1.656, 0.904], [9.682, 3.254, 1.765], [14.066, 6.593, 7.783], [5.037, 0.663, 3.936], [4.321, 12.059, 9.783], [1.235, 10.74, 6.942], [7.472, 8.985, 13.268], [10.485, 4.979, 5.722], [13.28, 13.594, 8.036], [7.77, 6.037, 5.73], [6.938, 3.401, 4.833], [10.011, 8.725, 14.744], [9.557, 2.382, 12.952], [6.651, 6.277, 13.915], [10.393, 5.516, 9.335]], "Te": [[12.348, 1.945, 12.706], [4.154, 8.8, 11.642], [8.786, 12.653, 12.901], [3.518, 3.751, 5.846], [8.814, 7.146, 2.503], [5.567, 2.861, 11.749], [7.233, 5.785, 8.551], [12.576, 11.054, 5.44], [1.934, 5.788, 9.263], [10.526, 14.343, 7.217], [1.803, 9.791, 1.014], [11.639, 7.516, 6.212], [13.833, 4.035, 6.368], [12.935, 8.343, 1.765], [7.48, 13.952, 4.171], [5.461, 1.994, 1.378], [9.436, 2.001, 4.279], [13.841, 1.304, 9.343], [3.883, 9.875, 7.779], [1.558, 1.77, 3.375], [8.129, 9.919, 5.372], [11.381, 5.87, 13.716], [1.481, 12.934, 8.657], [1.149, 7.539, 5.335], [6.66, 1.192, 7.507], [13.237, 9.625, 9.108], [0.028, 7.79, 12.613], [10.13, 2.807, 8.524], [0.453, 3.974, 0.408], [6.191, 9.189, 1.858]]}}, "run_times": ["melt and quench on a learned NEP in LAMMPS, and an anneal on PET-MAD-S 1.6, 6 runs (99 to 101 atoms): 799 to 2,328 s each on 4 vCPUs (AMD EPYC).", "r²SCAN+rVV10 relaxation in VASP, 5 runs (99 to 101 atoms): 787 to 1,649 s each on 16 vCPUs (AMD EPYC).", "r²SCAN response to a field in VASP, with no result, 2 runs: 59 to 18,163 s each on 16 vCPUs (AMD EPYC, Intel Xeon).", "r²SCAN+rVV10 elastic constants in VASP, 5 runs (99 to 101 atoms): 1,014 to 1,880 s each on 16 vCPUs (AMD EPYC, Intel Xeon).", "HSE06 levels in VASP, 4 runs (99 to 101 atoms): 151 to 262 s each on 16 vCPUs (AMD EPYC, Intel Xeon).", "r²SCAN optical spectrum in VASP, 4 runs (99 to 101 atoms): 660 to 847 s each on 16 vCPUs (AMD EPYC).", "r²SCAN response to a field in VASP, 2 runs (99 to 101 atoms): 5,823 to 13,686 s each on 16 vCPUs (AMD EPYC)."]}